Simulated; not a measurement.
{"formula": "Pb4AlSb3O13", "space_group": "R3m", "property": "Mössbauer parameters", "of": {"nucleus": "121Sb"}, "method": {"name": "r²SCAN", "program": "dft", "known_error": "In our tests its isomer shifts missed 16 measured ones by 0.5 mm/s on average, and its quadrupole couplings missed 83 measured ones of various elements, three of them Sb's, by 10% in the median."}, "notes": ["The parameters are for atoms at rest. Velocities are for the γ ray of 37.13 keV. The coupling is eQVzz, for the ground level's tabulated quadrupole moment Q of −543 mb (Stone, IAEA, INDC(NDS)-0833, 2021).", "The isomer shift is against InSb, from the density at the nucleus by a straight line that is fitted to the measured shifts of 16 sites. In our tests that line put InSb itself at +0.47 mm/s, and not at zero. How well it ranks similar crystals hasn't been tested.", "Spin–orbit coupling is left out, which can move the gradients at and beside Pb and Sb. In our tests it moved some heavy elements' by next to nothing, and Bi's in Bi₂Se₃ by over half.", "The remaining notes are on the crystal's structure and ground state.", "The gap in r²SCAN is typically 20 to 30% too narrow, by our tests.", "With spin–orbit coupling a gap in r²SCAN is usually too narrow, so it needn't be nearer the real one than the gap without."], "structure": {"cell": {"a": 7.414, "c": 17.836}, "sites": [["Pb", "3a", 0, 0, 0], ["Pb", "9b", 0.1634, 0.8366, 0.8366], ["Al", "3a", 0, 0, 0.5015], ["Sb", "9b", 0.1662, 0.8338, 0.3359], ["O", "3a", 0, 0, 0.1271], ["O", "9b", 0.1265, 0.8735, 0.4416], ["O", "9b", 0.1323, 0.8677, 0.694], ["O", "9b", 0.203, 0.797, 0.9786], ["O", "9b", 0.2048, 0.7952, 0.2293]], "relaxed_in": "r²SCAN", "starting_structure": "a calculated one from the Materials Project"}, "values": {"sites": {"Sb": {"isomer_shift_mm_per_s": 8.25, "quadrupole_coupling_mm_per_s": 5.94, "Vzz_1e21_V_per_m2": -13.6, "asymmetry": 0.04, "Vzz_axis": "towards a neighbouring O"}}}, "ground_state": {"method": "r²SCAN", "program": "dft", "energy_above_hull_meV_per_atom": 0, "magnetic_order": "none"}, "notes_on_the_results": {"notes": ["By Löwdin's projections, Sb's valence shell holds 0.98 s and 1.76 p electrons, of which the p orbital along the axis of Vzz holds 0.60 electrons, and the two across it 0.58 each on average. These counts move charge from anions to cations, so they compare only between sites with like neighbours, and to about 0.03 electron. In our tests an imbalance of under 0.2 electron followed the gradient poorly. In a few test crystals an s electron was worth about −19 mm/s of shift, and a p electron +1."]}, "run_times": {"this_property": ["r²SCAN single point with electric field gradients (21 atoms, 5×5×5 k-mesh): 37 s on 4 vCPUs (Intel Xeon).", "r²SCAN single point (21 atoms, 5×5×5 k-mesh): 56 s on 4 vCPUs (Intel Xeon).", "Together these used 6.2 vCPU-minutes."]}}